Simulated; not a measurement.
{"formula": "Sr2Pt6GeSi", "space_group": "C2/m", "property": "orbital make-up of the electronic states", "method": {"name": "r²SCAN, with Löwdin's projections of the states", "program": "our DFT code", "known_error": "In our tests on 61 crystals, our DFT code and VASP agreed within 0.05 eV on a centre and 1 point on a share nine times in ten, but another choice of orbitals often changes a share by 10 to 60% of itself, and typically moves a centre by 0.1 eV, or by 0.3 for an early metal's d and 0.7 for a metal's p."}, "notes": ["Our DFT code projects the states on free atoms' orbitals, made orthogonal by Löwdin's method, and our own script averages over energy, so counts and shares are approximate.", "A shell's centre is the mean energy of the middle 80% of its filled states, over all its element's atoms, and its marks are the means around their 10% and 90% points. Its count includes its share of the bonds, so a formally empty shell has one too.", "Energies are from the Fermi level, and states are counted down to −12 eV, or −17 for Ge 4s, Ge 4p and Si 3p. A shell may have gaps between its marks, so its centre is a mean and needn't be a level. Weight in a distant band can pull a mark far out, and the centre too.", "Densities of states are of both spins, and are converged to about 5%, except beside narrow peaks and in dips. Those at the Fermi level are averaged over about 0.1 eV, so beside a steep edge they take in its tail.", "The rest of the states lies in shells that aren't named, such as most elements' outer s, or in no orbital, as between the atoms. Most metals' empty p shells aren't projected on, so their neighbours' counts and shares take in part of that weight.", "The empty d shell of Sr is projected on for the shares, and not for the counts.", "The d shell of Sr is wide enough to take in part of the neighbours' states, so its weight at the Fermi level can be too high.", "These states are calculated without spin–orbit coupling, which would split Pt 5d."], "values": {"filled_shells": {"Pt 5d": {"electrons_per_atom": 9.2, "centre_eV": -3.2, "lower_mark_eV": -5.4, "upper_mark_eV": -1.4}, "Ge 4s": {"electrons_per_atom": 1.4, "centre_eV": -9.7, "lower_mark_eV": -11.0, "upper_mark_eV": -4.1}, "Ge 4p": {"electrons_per_atom": 3.0, "centre_eV": -4.03, "lower_mark_eV": -7.0, "upper_mark_eV": -1.0}, "Si 3p": {"electrons_per_atom": 2.9, "centre_eV": -4.31, "lower_mark_eV": -7.1, "upper_mark_eV": -1.1}}, "states_at_the_fermi_level_per_eV_per_atom": 0.27, "mean_states_per_eV_per_atom_in_ranges_from_the_fermi_level": {"−1.5 to 0 eV": 0.56, "−0.3 to 0 eV": 0.25, "0 to 0.3 eV": 0.28, "0 to 1.5 eV": 0.34}, "shares_at_the_fermi_level_percent": {"Pt 5d": 43, "Ge 4p": 12, "Sr 4d": 10, "Si 3p": 9, "Ge 4s": 1, "the rest": 26}, "states_at_the_fermi_level_per_eV_per_atom_of_its_element": {"Sr 4d": 0.13, "Pt 5d": 0.19, "Ge 4s": 0.024, "Ge 4p": 0.31, "Si 3p": 0.24}}, "structure": {"cell": {"a": 12.022, "b": 5.602, "c": 8.044, "beta": 130.76}, "sites": [["Sr", "4i", 0.2541, 0, 0.8067], ["Pt", "4i", 0.2516, 0, 0.3649], ["Pt", "8j", 0.0262, 0.2491, 0.2835], ["Ge", "2a", 0, 0, 0], ["Si", "2d", 0, 0.5, 0.5]], "relaxed_in": "r²SCAN", "starting_structure": "a calculated one from the Alexandria database"}, "ground_state": {"method": "r²SCAN", "program": "our DFT code", "energy_above_hull_meV_per_atom": 64, "magnetic_order": "none"}, "notes_on_the_results": {"notes": ["Within 1.5 eV of the Fermi level the density of states, per eV and atom and averaged over about 0.1 eV, is highest (1.37) at the lower end of that range. Within 1.5 eV of the Fermi level it is lowest (0.24) at −0.15 eV."]}, "run_times": {"this_property": ["Our DFT code, r²SCAN single point with density of states, 2 runs (10 atoms, 8×8×8 k-mesh, 14×14×14 k-mesh for the density of states): 72 to 78 s each on 16 vCPUs (AMD EPYC).", "Of these, the runs added for the analysis of the shells (methods run: r²SCAN) used 21 vCPU-minutes.", "Of these, the runs added for the analysis of the Fermi level (methods run: r²SCAN) used 19 vCPU-minutes.", "A calculation may also rest on runs that weren't added for it."]}}